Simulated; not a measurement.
{"formula": "Mn2RuSn", "space_group": "I-4m2", "property": "magnetocrystalline anisotropy and orbital moments", "method": {"name": "r²SCAN with spin–orbit coupling, in the projected form, by second variation, summed by tetrahedra", "program": "dft", "known_error": "On 20 ferromagnetic metals in our tests, given their measured structures and orders, it had the measured easy direction for 16 and the anisotropy constant within a factor of two for 10, but another order can reverse its sign. r²SCAN has no unique form for spins that can tilt. On 60 random magnets with small cells, in the DFT code but with smearing, older PAW data and coarser k-meshes, the spin–orbit part in its multicollinear form, which we trust less, differed from the projected form's by a median of 21%, and had the other sign for 6. In the projected form, second variation came within 10% of self-consistent runs for 56 of the 58 of those that had both."}, "notes": ["These values belong to the calculated collinear order, which may well not be the real one, and another order would have others.", "The remaining notes are on the crystal's structure and ground state.", "r²SCAN can give a metal moments that are too large, or that the real one lacks, and can choose the wrong order.", "r²SCAN's large moments on Mn made several metals' volumes over 5% too large in our tests."], "caution": "The crystal's structure or ground state is in some doubt; see the notes after the results.", "structure": {"cell": {"a": 3.977, "c": 7.804}, "sites": [["Mn", "2a", 0, 0, 0], ["Mn", "2c", 0, 0.5, 0.25], ["Ru", "2b", 0, 0, 0.5], ["Sn", "2d", 0, 0.5, 0.75]], "relaxed_in": "r²SCAN", "starting_structure": "a calculated one from the Materials Project"}, "values": {"anisotropy_constant_MJ_per_m3": 0.14, "anisotropy_energy_meV_per_magnetic_atom": 0.027, "easy_axis": "c", "direction_is_clear_of_the_k_point_error": false, "orbital_moments_μB": {"spins along c": {"Mn1": 0.021, "Mn2": 0.025, "Ru": -0.003, "Sn": 0.005}, "spins along a": {"Mn1": 0.021, "Mn2": 0.02, "Ru": 0.011, "Sn": -0.001}}}, "ground_state": {"method": "r²SCAN", "program": "dft", "energy_above_hull_meV_per_atom": 0, "magnetic_order": "ferrimagnetic"}, "notes_on_the_results": {"notes": ["In the calculated order, spins are opposed in all of the Mn1–Mn2 pairs at 2.79 Å and in none of the Mn1–Mn1 pairs at 3.98 Å. An element's sites are numbered as they come in the structure. The real crystal's pattern can be another.", "Spin–orbit coupling is added to the collinear state by second variation. In r²SCAN the spin moments within atomic spheres are Mn1 −3.79, Mn2 3.80, Ru −0.04 μB.", "The easy axis comes out as c. Spins at right angles to it, along a, cost 0.0274 meV per magnetic atom more, so K = 0.142 MJ/m³, to within about 0.072 from the k-points and how they are summed. K is too near its error, so which direction is easier isn't settled.", "In meV per magnetic atom, the energy along a less that along c is made of +0.079 from spin–orbit coupling in second variation with smearing, −0.004 from removing the smearing and −0.048 from the dipolar fields between the atoms (without a sample's shape). Half the change in each element's spin–orbit energy is Mn +0.035, Ru +0.046, Sn +0.003. That splits what two elements cause together equally between them, and would add up to the first part if second order were exact.", "Orbital moments are means over a site's atoms, projected on orthogonalised (Löwdin) atomic orbitals, in second variation, and positive where parallel to the atom's spin.", "The dipolar part is summed over the spin density of the run without spin–orbit coupling. It leaves out each atom's field on itself, taking an atom to be all the points that lie nearest to it. With touching spheres as the atoms, it would be −0.046 meV per magnetic atom, in place of −0.048.", "In its projected form, r²SCAN sees the spin density only along the direction that is being tested, so a tilt of the spins away from that direction has no exchange field.", "The finest k-mesh has 1,960 points. The directions' energies are summed on it by tetrahedra, which have no smearing but converge more slowly with the k-mesh. The density, the spin and orbital moments and the elements' shares have a Gaussian smearing of 0.1 eV. The PAW data and the cutoff, of 528 eV, are the defaults of the DFT code.", "The anisotropy is for 0 K, and includes the dipolar energy. We haven't tested the orbital moments against measurements. The anisotropy belongs to the distorted crystal, and can be quite different in space group F-43m, with which the relaxation began.", "The remaining notes are on the crystal's structure and ground state.", "The crystal's relaxation began in space group F-43m with 4 atoms in the primitive cell, and didn't keep that symmetry.", "Its opposed Mn moments are equal, as in an antiferromagnet, and it counts as ferrimagnetic only because no symmetry relates their sites.", "Against the structure on which the magnetic orders were first compared, the lowest one's relaxation strains the crystal by up to 21.2%."]}, "run_times": {"this_property": ["r²SCAN single point (16 atoms, 245 k-points, spin-polarised): 41 s on 8 vCPUs (Intel Xeon).", "NumPy and SciPy, dipolar sum over the spin density: 4 s on 8 vCPUs (Intel Xeon).", "r²SCAN single point with force-theorem magnetic anisotropy, continued from the converged state (16 atoms, 245 k-points, 1,960-point k-mesh for the non-self-consistent bands, spin-polarised): 7.5 min on 8 vCPUs (Intel Xeon).", "Together these used 66 vCPU-minutes."]}}